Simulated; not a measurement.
{"step": "Ta(cyclo[CCHCHCHCH])(Cp)* → Ta(Cp)* + cyclo[CCHCHCHCH]*", "abbreviations": {"Cp": "cyclopentadienyl, C5H5"}, "face": "TaSi₂(10-12)", "about": "Part of a network of reactions for the thermal atomic layer deposition of TaSi2 on itself. The slab was cut from the crystal at rev-vdW-DF2's lattice (a = 4.800, c = 6.586 Å), and is 7.6 Å thick, with its lowest 52% of atoms held and Si outermost. In rev-vdW-DF2 it had the lowest surface energy of 24 endings of 6 low-index faces that aren't polar, each in its smallest cell, at chemical potentials midway between those of the film's equilibria with its two neighbouring solids. In rev-vdW-DF2's tests of this slab with Cl, CO and an adatom, a finer k-mesh than the energies' moved an energy of adsorption by up to 0.009 eV (0.6%), a wider cell (where the site was the same) by 0.01 eV (0.7%), and more held layers by 0.06 eV (3.8%), where the percentages are of those energies' mean size.", "method": "Plane-wave PAW DFT in our DFT code. rev-vdW-DF2 made the structures and vibrations, from starts that learned potentials proposed, and r²SCAN+rVV10, optB88-vdW and RPBE are single points on those structures. optB88-vdW is close kin to rev-vdW-DF2, so their agreement shows little, and RPBE has no dispersion, so it binds large fragments too weakly. A star marks what is adsorbed. Each fragment is alone in its cell on a clean face, where a film that grows is crowded and rough. Energies are electronic, with no zero-point energy unless they say so. The slab is Ta36Si80, with its lowest 60 atoms held, in a cell of 2.04 nm² by 25 Å, with a dipole correction. Its k-mesh is 2×2 shifted for structures and 2×2 shifted for energies, which are extrapolated from a Gaussian smearing of 0.2 eV. Each energy had a search for lower electronic states. rev-vdW-DF2's also tested for a magnet, and the other methods have spin only where it found one. Wavenumbers are with the slab held still, so by the reduced mass the stretch of a bond to one of its atoms is too low, by up to about half where that atom is much the lighter. Reactants and products are each at their lowest found, and apart, from runs that aren't among those timed here. Atoms count as bonded within 1.22 times the sum of their covalent radii plus 0.1 Å, and hollows of different stacking aren't told apart.", "search": "The learned potential PET-MAD began 32 scans, and refined the lowest, which it also tried at 24 other places. Another learned potential climbed from 32 copies of the lowest tops. DFT tried 4 of the lowest paths, and a lower one may exist. Moves between sites and conformers are taken to be faster than the step. One calculator jumped between all these structures, which is the likely cause of any warning on its trajectory's energy.", "known_errors": ["Against 15 barriers of small molecules on Ru, Rh, Ir and NiAl, derived from measurements (three are those of functionals that match molecular beams, one of them RPBE), the mean absolute error was 0.41 eV (46% of the mean size) in rev-vdW-DF2, 0.50 (55%) in r²SCAN+rVV10, 0.35 (39%) in optB88-vdW and 0.16 (18%) in RPBE. On average rev-vdW-DF2 put the 7 from the gas 0.56 eV (77%) too low, the 5 splittings on the surface 0.29 eV (31%) too low and the 3 recombinations 0.28 eV (22%) too high. In rev-vdW-DF2, 29 differences between them of over 0.2 eV (0.87 on average) were 58% off, and 86% had the right sign. So rev-vdW-DF2 missed our pass mark (0.2 eV and 25%, with differences under 50% off and 85% right in sign). RPBE met it. Trends between faces are barely tested. No measured case had a halogen, a precursor or a large ligand, or was on Mo or a silicide.", "In all 26 whole reactions that were checked against tabulated enthalpies (of metal halides, carbonyls and RuO₄), all four methods put the way from the gaseous precursor to the film too far uphill, by a mean 1.6 to 1.9 eV a molecule (47% to 57% of the mean size). Their spread doesn't show this error, and how it's shared among the steps is unknown.", "A random 162 steps were searched again on PET-MAD alone, about three times as hard and from another seed. In rev-vdW-DF2 its top was over 0.1 eV lower (about 14% of a typical barrier) in 24, and that much higher in 11. Only 10 of the lower ones were converged saddles that lead to the products, and those were at most 0.5 eV lower.", "As a test of the program alone, VASP made r²SCAN+rVV10 single points on the same structures for 1099 steps of smaller fragments without spin. Its barriers differed from our DFT code's by a mean 0.004 eV (0.6% of their mean size), and by at most 0.03."], "outcome": "The top is a saddle that was converged on DFT's forces, with a negative curvature along its mode. DFT relaxations from its two sides gave the structures before and after it. Those could stop at 0.05 eV/Å, so either may be a shelf and no true minimum.", "top_above_the_reactants_eV": {"rev-vdW-DF2": 0.86, "r²SCAN+rVV10": 1.03, "optB88-vdW": 0.81, "RPBE": 0.73, "range": "0.30 eV, 35% of their mean size (0.22 eV without RPBE)"}, "reaction_energy_eV": {"rev-vdW-DF2": -0.44, "r²SCAN+rVV10": -0.45, "optB88-vdW": -0.44, "RPBE": -0.66, "range": "0.22 eV, 44% of their mean size (0.01 eV without RPBE)", "signs": "agree"}, "rates": {"about": "By transition-state theory, at kT/h over the highest in free energy of the top and the two sides, with no tunnelling, diffusion or count of equivalent paths. Where two fragments meet, a constant is per site, and is to be multiplied by both coverages. The adsorbate's atoms vibrate harmonically on a rigid slab, with imaginary modes and those under 50 cm⁻¹ raised to that, which understates the entropy of what is loosely bound.", "°C": [200, 300, 400], "forward": {"rev-vdW-DF2_zero_point_change_to_the_top_eV": -0.02, "rev-vdW-DF2_prefactor_over_the_top_at_300_°C_per_s": "1.5e+13", "log10_rate_constant_per_s": {"rev-vdW-DF2": [4.3, 5.8, 7.0], "r²SCAN+rVV10": [2.4, 4.3, 5.7], "optB88-vdW": [4.7, 6.2, 7.3], "RPBE": [5.5, 6.9, 7.9], "range": [3.1, 2.6, 2.2], "range_without_RPBE": [2.3, 1.9, 1.6]}}, "backward": {"rev-vdW-DF2_zero_point_change_to_the_top_eV": -0.03, "rev-vdW-DF2_prefactor_over_the_top_at_300_°C_per_s": "6.7e+12", "log10_rate_constant_per_s": {"rev-vdW-DF2": [-0.7, 1.7, 3.4], "r²SCAN+rVV10": [-2.6, 0.1, 2.0], "optB88-vdW": [-0.2, 2.1, 3.7], "RPBE": [-1.8, 0.8, 2.6], "range": [2.4, 2.0, 1.7], "range_without_RPBE": [2.4, 2.0, 1.7]}}}, "in_rev-vdW-DF2": {"apart": {"Ta(cyclo[CCHCHCHCH])(Cp)*": "Ta to 4 Si and 2 Ta; C to 1 Si and 1 Ta; C to 1 Ta; C to 1 Si", "Ta(Cp)*": "Ta to 5 Si and 2 Ta", "cyclo[CCHCHCHCH]*": "C to 1 Si and 1 Ta; C to 1 Si; C to 1 Ta"}, "along_the_path": {"before": {"eV_against_the_top_on_the_structures_mesh": -0.38, "parting_Ta1–C12_Å": 2.26, "bonded": "Ta to 4 Si and 2 Ta; C to 1 Ta (×2); C to 1 Si"}, "top": {"eV_against_the_top_on_the_structures_mesh": 0.0, "parting_Ta1–C12_Å": 2.93, "bonded": "Ta to 5 Si and 2 Ta; C to 1 Ta; C to 1 Si"}, "after": {"eV_against_the_top_on_the_structures_mesh": -0.96, "parting_Ta1–C12_Å": 4.25, "bonded": "Ta to 5 Si and 2 Ta; C to 1 Si and 1 Ta"}}, "at_the_top": {"bonds_to_the_slab_Å": {"Ta1–Si(s)": [2.61, 2.66, 2.69, 2.8, 2.99], "Ta1–Ta(s)": [2.99, 3.54], "C12–Ta(s)": [2.2], "C13–Si(s)": [2.05]}, "own_bonds_Å": {"Ta1–C2": 2.43, "Ta1–C4": 2.42, "C2–C4": 1.43, "Ta1–C6": 2.4, "C4–C6": 1.42, "Ta1–C8": 2.41, "C6–C8": 1.43, "Ta1–C10": 2.43, "C2–C10": 1.43, "C8–C10": 1.43, "C12–C13": 1.5, "C13–C15": 1.45, "C15–C17": 1.39, "C12–C19": 1.41, "C17–C19": 1.42}, "bader_charge_e": -0.07, "bader_charges_e": {"Ta1": 1.25, "C2": -0.15, "C4": -0.15, "C6": -0.15, "C8": -0.14, "C10": -0.15, "C12": -0.48, "C13": -0.47, "C15": -0.05, "C17": -0.04, "C19": -0.06}, "work_function_eV": {"clean": 4.95, "with_it": 4.22}, "d_band_centre_of_the_bonded_atoms_when_clean_eV": 0.62, "largest_move_of_a_slab_atom_Å": 0.22, "wavenumbers_cm-1": "143i 50 58 65 79 111 122 125 129 189 211 293 300 315 323 558 583 589 611 740 790 806 809 812 816 819 821 822 837 882 891 902 956 990 999 1007 1046 1051 1053 1086 1104 1167 1225 1243 1299 1342 1348 1373 1408 1410 1453 2993 3078 3105 3124 3127 3141 3147 3154 3162", "structure_Å": "Ta1 0.00 0.00 1.03; C2 1.65 -0.64 2.70; H3 2.65 -0.97 2.43; C4 1.25 0.70 2.99; H5 1.89 1.58 2.95; C6 -0.13 0.70 3.32; H7 -0.72 1.56 3.60; C8 -0.58 -0.66 3.28; H9 -1.58 -1.00 3.53; C10 0.51 -1.48 2.89; H11 0.50 -2.56 2.80; C12 -2.86 -0.50 1.36; C13 -3.59 -1.73 1.83; H14 -3.09 -2.71 1.83; C15 -4.44 -1.33 2.94; H16 -5.10 -2.00 3.49; C17 -4.34 0.04 3.09; H18 -4.91 0.65 3.80; C19 -3.41 0.55 2.15; H20 -3.17 1.61 2.03; Si(s) 0.09 0.36 -1.60; Ta(s) 0.88 2.92 -0.77; Ta(s) -2.32 -0.56 -0.76; Si(s) 1.88 -1.25 -0.61; Si(s) 2.54 1.14 -0.04; Si(s) -0.51 -2.39 -0.08; Si(s) -1.43 1.94 0.03; Si(s) -4.63 -1.93 0.07"}}, "notes": ["Whatever has over nine atoms other than H is in a wider cell than the rest. Each energy is taken against its own cell's clean slab."], "doubts": ["Some of these results are doubtful; see the notes after them."], "notes_on_the_results": {"doubts": ["Ta(cyclo[CCHCHCHCH])(Cp)* has a ring that lies on the slab, and holds its Ta by only one carbon, so it's well on the way to splitting."]}, "run_times": ["a search for a fragment's poses with the learned potential PET-MAD (136 atoms): 1,530 s on 16 vCPUs (Intel Xeon).", "a search for a step's saddles with the learned potential PET-MAD (136 atoms): 1,782 s on 16 vCPUs (AMD EPYC).", "rev-vdW-DF2 search for a saddle and its ends in our DFT code, with the learned potential PET-MAD choosing the steps, 2 runs (136 atoms): 3,345 to 6,722 s each on 16 vCPUs (Intel Xeon).", "rev-vdW-DF2 relaxation of a slab in our DFT code (116 atoms): 125 s on 16 vCPUs (AMD EPYC).", "rev-vdW-DF2 single point on a slab in our DFT code, with a search for lower electronic states, 3 runs (116 to 136 atoms): 76 to 484 s each on 16 vCPUs (AMD EPYC, Intel Xeon).", "r²SCAN+rVV10 single point on a slab in our DFT code, with a search for lower electronic states, 2 runs (116 to 136 atoms): 307 to 412 s each on 16 vCPUs (AMD EPYC, Intel Xeon).", "optB88-vdW single point on a slab in our DFT code, with a search for lower electronic states, 2 runs (116 to 136 atoms): 67 to 113 s each on 16 vCPUs (AMD EPYC).", "RPBE single point on a slab in our DFT code, with a search for lower electronic states, 2 runs (116 to 136 atoms): 59 to 66 s each on 16 vCPUs (AMD EPYC).", "searches for saddles and their ends with a learned potential, and not DFT (136 atoms): 17 s on one shared H100.", "rev-vdW-DF2 force constants of an adsorbate by finite differences in our DFT code, 4 runs (136 atoms): 1,352 to 4,973 s each on 16 vCPUs (AMD EPYC, Intel Xeon)."]}